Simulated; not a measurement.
{"formula": "Sr2RhPd4Sb3", "space_group": "P-4m2", "property": "Mössbauer parameters", "of": {"nucleus": "121Sb"}, "method": {"name": "r²SCAN", "program": "dft", "known_error": "In our tests its isomer shifts missed 16 measured ones by 0.5 mm/s on average, and its quadrupole couplings missed 83 measured ones of various elements, three of them Sb's, by 10% in the median."}, "notes": ["The parameters are for atoms at rest. Velocities are for the γ ray of 37.13 keV. The coupling is eQVzz, for the ground level's tabulated quadrupole moment Q of −543 mb (Stone, IAEA, INDC(NDS)-0833, 2021). A site's number counts its element's sites in the structure's order.", "The isomer shift is against InSb, from the density at the nucleus by a straight line that is fitted to the measured shifts of 16 sites. In our tests that line put InSb itself at +0.47 mm/s, and not at zero. How well it ranks similar crystals hasn't been tested.", "Spin–orbit coupling is left out, which can move the gradients at and beside Sb. In our tests it moved some heavy elements' by next to nothing, and Bi's in Bi₂Se₃ by over half."], "values": {"sites": {"Sb1": {"isomer_shift_mm_per_s": 0.8, "quadrupole_coupling_mm_per_s": 2.31, "Vzz_1e21_V_per_m2": -5.27, "asymmetry": 0, "Vzz_axis": "along c"}, "Sb2": {"isomer_shift_mm_per_s": 1.47, "quadrupole_coupling_mm_per_s": -0.5, "Vzz_1e21_V_per_m2": 1.14, "asymmetry": 0.6, "Vzz_axis": "at right angles to c"}}, "mean_isomer_shift_mm_per_s": 1.25}, "structure": {"cell": {"a": 4.436, "c": 11.192}, "sites": [["Sr", "2g", 0, 0.5, 0.2411], ["Rh", "1a", 0, 0, 0], ["Pd", "1c", 0.5, 0.5, 0.5], ["Pd", "1d", 0, 0, 0.5], ["Pd", "2g", 0, 0.5, 0.8643], ["Sb", "1b", 0.5, 0.5, 0], ["Sb", "2g", 0, 0.5, 0.6317]], "relaxed_in": "r²SCAN", "starting_structure": "a calculated one from the Alexandria database"}, "ground_state": {"method": "r²SCAN", "program": "dft", "energy_above_hull_meV_per_atom": 113, "magnetic_order": "none"}, "notes_on_the_results": {"notes": ["By Löwdin's projections, Sb1's valence shell holds 1.53 s and 3.46 p electrons, of which the p orbital along the axis of Vzz holds 1.17 electrons, and the two across it 1.14 each on average; Sb2's valence shell holds 1.49 s and 3.53 p electrons, of which the p orbital along the axis of Vzz holds 1.19 electrons, and the two across it 1.17 each on average. These counts move charge from anions to cations, so they compare only between sites with like neighbours, and to about 0.03 electron. In our tests an imbalance of under 0.2 electron followed the gradient poorly. In a few test crystals an s electron was worth about −19 mm/s of shift, and a p electron +1."]}, "run_times": {"this_property": ["r²SCAN single point with electric field gradients (10 atoms, 1,690 k-points): 22 s on 16 vCPUs (AMD EPYC).", "r²SCAN single point with electric field gradients (10 atoms, 784 k-points): 53 s on 4 vCPUs (AMD EPYC).", "r²SCAN single point (10 atoms, 384 k-points): 61 s on 4 vCPUs (Intel Xeon).", "Together these used 13 vCPU-minutes."]}}